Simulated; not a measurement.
{"formula": "Ti10CuSb5", "space_group": "I422", "property": "relaxed structure and formation energy", "method": {"name": "r²SCAN", "program": "dft", "known_error": "On compounds other than oxides and halides in our tests, it missed measured formation enthalpies by 0.06 eV per atom and volumes by 1.6% on average. Its competing phases and elements may have used any of our builds. Put on one zero, their energies agreed within 0.13 meV per atom in nine of ten, but about one magnetic run in fifty ended in another state."}, "notes": ["A learned potential took the relaxation's first steps, and DFT finished it. No distortion of lower symmetry was looked for, except any that an order of spins or orbitals brings, so the crystal may be unstable against one.", "The values with spin–orbit coupling rest on a further run, with no atom moved. All the others leave it out.", "The hull is built from a list of measured and predicted phases of these elements, in the same method. Most of those were relaxed by a learned potential and then loosely by DFT, which in a few left the potential's cell as it was.", "In our tests the cohesive energies of 22 transition metals missed by 0.4 eV per atom on average, and a compound carries its elements' errors in proportion.", "The states at the Fermi level are averaged over about 0.1 eV.", "A label such as Ti1 counts that element's sites, in the structure's order.", "The formation energy is relative to ω-Ti (lower in r²SCAN than its usual form), fcc Cu and rhombohedral Sb.", "Our list of phases has no other structure of this formula, so none was compared."], "structure": {"cell": {"a": 10.471, "c": 5.216}, "sites": [["Ti", "4c", 0, 0.5, 0], ["Ti", "16k", 0.0758, 0.2212, 0.2427], ["Cu", "2a", 0, 0, 0], ["Sb", "2b", 0, 0, 0.5], ["Sb", "8j", 0.1636, 0.6636, 0.25]], "relaxed_in": "r²SCAN", "before_relaxation": {"source": "a guess, made by putting other elements into another crystal's structure, and relaxing or resizing it with learned potentials", "space_group": "I422", "cell": {"a": 10.508, "c": 5.168}, "sites": [["Ti", "4c", 0, 0.5, 0], ["Ti", "16k", 0.0751, 0.2207, 0.2414], ["Cu", "2a", 0, 0, 0], ["Sb", "2b", 0, 0, 0.5], ["Sb", "8j", 0.1639, 0.6639, 0.25]]}}, "values": {"formation_energy_eV_per_atom": -0.546, "energy_above_hull_meV_per_atom": 0, "cohesive_energy_eV_per_atom": 4.51, "band_gap_eV": 0.0, "states_at_fermi_level_per_eV_per_atom": 0.66, "unenhanced_sommerfeld_coefficient_mJ_per_K2_per_mol_of_atoms": 1.56, "density_g_per_cm3": 6.68, "volume_Å3_per_atom": 17.87, "magnetic_order": "none", "formation_energy_with_spin_orbit_eV_per_atom": -0.545, "band_gap_with_spin_orbit_eV": 0.0, "states_at_fermi_level_with_spin_orbit_per_eV_per_atom": 0.66, "dimensions_of_bonding": 3, "is_polar": false, "nearest_neighbours_Å": {"Cu–Sb": 2.61, "Ti–Ti": 2.61, "Ti–Sb": 2.75, "Ti–Cu": 2.76}, "neighbours": {"Ti1": "10 Ti (2 at 2.61, 4 at 3.28 and 4 at 3.31 Å) and 4 Sb at 2.75 Å", "Ti2": "1 Cu at 2.76 Å, 5 Sb at 2.78 to 3.05 Å and 9 Ti at 2.99 to 3.46 Å", "Cu": "2 Sb at 2.61 Å and 8 Ti at 2.76 Å", "Sb1": "2 Cu at 2.61 Å and 8 Ti at 2.79 Å", "Sb2": "10 Ti at 2.75 to 3.05 Å"}, "shortest_distances_of_other_pairs_Å": {"Sb–Sb": 3.65}, "lowest_mixture_of_other_formulas": [{"formula": "Ti2Sb", "space_group": "Cmce", "share_of_atoms": 0.656, "formation_energy_eV_per_atom": -0.551, "structure_is_from": "our own calculations"}, {"formula": "Ti5CuSb3", "space_group": "P6_3/mcm", "share_of_atoms": 0.281, "formation_energy_eV_per_atom": -0.548, "structure_is_from": "the Materials Project"}, {"formula": "TiCu", "space_group": "P4/nmm", "share_of_atoms": 0.062, "formation_energy_eV_per_atom": -0.143, "structure_is_from": "the Materials Project"}], "energy_above_that_mixture_meV_per_atom": -22}, "notes_on_the_results": {"notes": ["The relaxed crystal is itself among the listed phases, one built by analogy with a form of Ti₁₀FeSb₅.", "No lower state came from starting with parallel or opposed spins. The first, coarse run had moments, which died in the relaxation."]}, "run_times": {"relaxation_and_ground_state": ["The learned potential PET-MAD, first guess at the structure, which DFT may not use (16 atoms): 21 s on 4 vCPUs (Intel Xeon).", "r²SCAN single point, 7 runs (16 atoms): from 21 s (192 k-points, light settings) to 79 s (160 k-points, spin-polarised, light settings) on 4 vCPUs, summing to 5.3 min.", "r²SCAN single point, 5 runs (spin-polarised, light settings): from 26 s (16 atoms, 160 k-points) to 1.9 min (32 atoms, 96 k-points) on 16 vCPUs (AMD EPYC), summing to 4.5 min.", "r²SCAN relaxation, 2 runs (16 atoms, 160 k-points, spin-polarised, 5 steps): 31 to 34 s each on 16 vCPUs (AMD EPYC).", "r²SCAN single point with band energies (16 atoms, 160 k-points, bands at 129 k-points): 28 s on 16 vCPUs (AMD EPYC).", "r²SCAN single point with density of states (16 atoms, 81 k-points, 648-point k-mesh for the density of states): 15 s on 16 vCPUs (AMD EPYC).", "r²SCAN+SOC single point with density of states (16 atoms, 81 k-points, 648-point k-mesh for the density of states): 54 s on 16 vCPUs (AMD EPYC).", "Together these used 2.3 vCPU-hours."]}}